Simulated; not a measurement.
{"formula": "Ti2GaN", "space_group": "P6_3/mmc", "property": "the elastic constants, and the bulk, shear and Young's moduli, in a hybrid", "method": {"name": "small strains in a hybrid, starting from the crystal as relaxed in B3LYP", "program": "dft", "run_in": "B3LYP", "as_run": ["The DFT code strained the relaxed crystal in B3LYP. Its stresses are corrected for a coarse k-mesh by runs of r²SCAN. r²SCAN has next to no gap there, so a second coarse mesh checks that correction. With unscreened exchange a metal's shear constants may be further off."], "in_general": "The crystal is strained slightly along each independent direction, in the hybrid that relaxed it and its own magnetic order. Each cell's atoms are relaxed on a coarse k-mesh, and r²SCAN's change of stress on a fine one corrects for that, except in a magnetic or correlated insulator, or where a strain nearly closes r²SCAN's gap. The moduli are Hill's means at 0 K. The DFT code relaxes the crystal and each strained cell's atoms, and gives the stresses. Our own scripts combine them and fit the constants.", "caveats": ["Those differ slightly, which adds to the error of any difference between the runs, and can by itself fail a check."]}, "caution": "Some of these results are doubtful; see the notes after them.", "values": {"bulk_modulus_in_GPa": 165, "shear_modulus_in_GPa": 115, "Young's_modulus_in_GPa": 279}, "structure": {"cell": {"a": 3.018, "c": 13.327}, "sites": [["Ti", "4f", "1/3", "2/3", 0.5863], ["Ga", "2c", "1/3", "2/3", 0.25], ["N", "2a", 0, 0, 0]], "relaxed_in": "B3LYP", "starting_structure": "a calculated one from the Materials Project"}, "notes_on_the_results": {"notes": ["The DFT code strained the relaxed crystal in B3LYP. Its stresses are corrected for a coarse k-mesh by runs of r²SCAN. r²SCAN has next to no gap there, so a second coarse mesh checks that correction. With unscreened exchange a metal's shear constants may be further off.", "Elastic constants in GPa (atoms relaxed under strains of about 2%, x along a and y in the plane of a and b): C₁₁ = 324, C₁₂ = 79.4, C₁₃ = 96.4, C₃₃ = 290, C₄₄ = 115.", "A polycrystal, by Hill's mean: bulk modulus 165 GPa, shear modulus 115 GPa, Young's modulus 279 GPa, Poisson's ratio 0.22.", "With 162 k-points on the coarse mesh in place of 128, the bulk and shear moduli are 165 and 114 GPa, and single strains' stiffnesses move by up to 3%.", "Held at B3LYP's lattice and not its own, and with its atoms relaxed, r²SCAN gives a bulk modulus of 158 GPa and a shear modulus of 114 GPa."], "on_the_method": {"caveats": ["With 162 k-points on the coarse mesh in place of 128, the bulk and shear moduli are 165 and 114 GPa, and single strains' stiffnesses move by up to 3%."]}}, "run_times": {"this_calculation": ["r²SCAN relaxation in a fixed cell for the elastic constants, 5 runs (8 atoms, 2,420 k-points): from 11 s (3 steps) to 91 s (4 steps) on 16 vCPUs, summing to 3.1 min.", "B3LYP relaxation in a fixed cell for the elastic constants, 4 runs (8 atoms, 128 k-points): from 47 s (4 steps) to 3.3 min (6 steps) on 16 vCPUs, summing to 7.1 min.", "r²SCAN single point for the elastic constants, 8 runs (8 atoms): from 4 s (128 k-points) to 6 s (162 k-points) on 4 vCPUs (AMD EPYC), summing to 38 s.", "r²SCAN single point for the elastic constants, 2 runs (8 atoms, 2,420 k-points): 12 s each on 4 vCPUs (AMD EPYC).", "r²SCAN single point for the elastic constants, 2 runs (8 atoms, 2,420 k-points): 13 to 14 s each on 16 vCPUs (AMD EPYC).", "B3LYP single point for the elastic constants, 4 runs (8 atoms, 162 k-points): 22 to 78 s each on 16 vCPUs, summing to 3.1 min.", "Together these used 3.7 vCPU-hours."]}}